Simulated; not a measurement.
{"formula": "ScMnGa", "space_group": "Imma", "property": "relaxed structure and formation energy", "method": {"name": "r²SCAN", "program": "dft", "known_error": "On magnetic metals in our tests, it missed measured formation enthalpies by 0.08 eV per atom and volumes by 2% on average. Its competing phases and elements may have used one too. Put on one zero, their energies agreed within 0.13 meV per atom in nine of ten, but about one magnetic run in fifty ended in another state."}, "notes": ["A learned potential took the relaxation's first steps, and DFT finished it. No distortion of lower symmetry was looked for, except any that an order of spins or orbitals brings, so the crystal may be unstable against one.", "The hull is built from a list of measured and predicted phases of these elements, in the same method. Most of those were relaxed by a learned potential and then loosely by DFT, which in a few left the potential's cell as it was.", "In our tests the cohesive energies of 22 transition metals missed by 0.4 eV per atom on average, and a compound carries its elements' errors in proportion.", "The states at the Fermi level are averaged over about 0.1 eV.", "r²SCAN can give a metal moments that are too large, or that the real one lacks, and can choose the wrong order.", "r²SCAN's large moments on Mn made several metals' volumes over 5% too large in our tests."], "values": {"formation_energy_eV_per_atom": -0.459, "energy_above_hull_meV_per_atom": 35, "cohesive_energy_eV_per_atom": 3.82, "band_gap_eV": 0.0, "states_at_fermi_level_per_eV_per_atom": 0.66, "unenhanced_sommerfeld_coefficient_mJ_per_K2_per_mol_of_atoms": 1.56, "density_g_per_cm3": 5.48, "volume_Å3_per_atom": 17.14, "magnetic_order": "antiferromagnetic", "kind_of_order_is_decided_in_this_method": true, "net_moment_μB_per_formula_unit": 0.0, "dimensions_of_bonding": 3, "is_polar": false, "nearest_neighbours_Å": {"Mn–Mn": 2.58, "Mn–Ga": 2.63, "Sc–Mn": 3.05}, "neighbours": {"Sc": "6 Mn (2 at 3.05 and 4 at 3.13 Å), 6 Ga (4 at 3.05 and 2 at 3.10 Å) and 4 Sc (2 at 3.20 and 2 at 3.25 Å)", "Mn": "2 Mn at 2.58 Å, 4 Ga at 2.63 Å and 6 Sc (2 at 3.05 and 4 at 3.13 Å) [icosahedron]", "Ga": "4 Mn at 2.63 Å, 2 Ga at 2.69 Å and 6 Sc (4 at 3.05 and 2 at 3.10 Å) [icosahedron]"}, "lowest_mixture_of_other_formulas": [{"formula": "ScGa", "space_group": "Cmcm", "share_of_atoms": 0.667, "formation_energy_eV_per_atom": -0.683, "structure_is_from": "the Materials Project"}, {"formula": "Mn", "share_of_atoms": 0.333}], "energy_above_that_mixture_meV_per_atom": -3}, "structure": {"cell": {"a": 5.162, "b": 5.383, "c": 7.402}, "sites": [["Sc", "4e", 0, 0.25, 0.6227], ["Mn", "4c", 0.25, 0.25, 0.25], ["Ga", "4a", 0, 0, 0]], "relaxed_in": "r²SCAN", "before_relaxation": {"source": "a calculated one from the Alexandria database", "space_group": "Imma", "cell": {"a": 5.169, "b": 5.259, "c": 7.194}, "sites": [["Sc", "4e", 0, 0.25, 0.6179], ["Mn", "4c", 0.25, 0.25, 0.25], ["Ga", "4a", 0, 0, 0]]}}, "notes_on_the_results": {"notes": ["The formation energy is relative to hcp Sc (ferromagnetic in r²SCAN, unlike the real metal; the moments lower it by about 40 meV per atom), antiferromagnetic δ-Mn (lower in r²SCAN than its usual form) and α-Ga.", "The crystal lies 35 meV per atom above another structure of this formula, one from our own calculations in space group P-62m. That structure has a formation energy of −0.494 eV per atom and 17.8 Å³ per atom, and is listed with 9 atoms in its primitive cell. On its own mesh of k-points, that structure's gap is zero in r²SCAN."]}, "run_times": {"relaxation_and_ground_state": ["The learned potential PET-OMat, first guess at the structure, which DFT may not use (6 atoms): 7 s on 4 vCPUs (Intel Xeon).", "r²SCAN single point, 4 runs (6 atoms, spin-polarised): from 21 s (5×5×5 k-mesh) to 47 s (8×8×8 k-mesh, light settings) on 4 vCPUs (AMD EPYC), summing to 2.3 min.", "r²SCAN relaxation, 5 runs (spin-polarised): from 11 s (6 atoms, 7×7×7 k-mesh, 3 steps) to 30 s (12 atoms, 196 k-points, 6 steps) on 16 vCPUs (AMD EPYC), summing to 94 s.", "r²SCAN single point, 4 runs (6 atoms, spin-polarised, light settings): from 15 s to 22 s (both of those: 432 k-points) on 4 vCPUs (AMD EPYC), summing to 72 s.", "r²SCAN single point, 14 runs (spin-polarised): from 9 s (12 atoms, 216 k-points, light settings) to 27 s (24 atoms, 128 k-points, light settings) on 16 vCPUs (AMD EPYC), summing to 4.0 min.", "r²SCAN single point with band energies (6 atoms, 10×10×10 k-mesh, bands at 546 k-points, spin-polarised): 25 s on 16 vCPUs (AMD EPYC).", "Together these used 1.8 vCPU-hours."]}}